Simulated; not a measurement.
{"formula": "In7GaO12", "space_group": "C2/c", "property": "a calculation that gave no result", "of": {"calculation": "a search for hops in a learned potential", "settings": {"ion": "In", "by": "interstitial"}}, "method": {"name": "a search for hops in a learned potential, for the crystal as relaxed in r²SCAN", "program": "UPET 0.3.1, and the DFT code"}, "notes": ["The remaining notes are on the crystal's structure and ground state.", "The gap of an oxide of Zn, Cd, In or tetravalent Sn in r²SCAN is often half the real one."], "structure": {"cell": {"a": 14.171, "b": 10.045, "c": 10.043, "beta": 134.84}, "sites": [["In", "4a", 0, 0, 0], ["In", "4e", 0, 0.2204, 0.25], ["In", "4e", 0, 0.7093, 0.25], ["In", "8f", 0.2148, 0.2512, 0.7178], ["In", "8f", 0.2446, 0.4973, 0.5299], ["Ga", "4b", 0, 0.5, 0], ["O", "8f", 0.0841, 0.3729, 0.4545], ["O", "8f", 0.098, 0.1341, 0.7419], ["O", "8f", 0.1269, 0.3665, 0.0392], ["O", "8f", 0.1336, 0.4155, 0.7617], ["O", "8f", 0.1346, 0.1396, 0.2293], ["O", "8f", 0.1398, 0.0983, 0.5065]], "relaxed_in": "r²SCAN", "starting_structure": "an ordered model of a disordered alloy, made by putting other elements into a structure from the Materials Project or the Crystallography Open Database and relaxing it with the learned potential PET-OMat"}, "ground_state": {"method": "r²SCAN", "program": "dft", "energy_above_hull_meV_per_atom": 19, "magnetic_order": "none"}, "notes_on_the_results": {"notes": ["No barrier is given for interstitial In, since the search in the learned potential failed to reach the saddle of a hop that may decide the barrier, and a second search, in PET-OMat, gave no sound path either. So DFT had no sound path to calculate. The search ran in the learned potential PET-MAD, in a supercell of 80 atoms that repeats every 10.0 Å, with the crystal's lattice held. The interstitial and its saddles were then relaxed again in a cell of 320 atoms (17.4 Å), whose energies are given. The potential has no notion of charge. The interstitial can rest in several forms. Form A is at (0.11, 0.40, 0.20), with 5 O at 2.09 to 2.39 Å, 1 more O at 2.66 Å and 1 Ga at 2.73 Å. Form B, which is 0.46 eV higher, is at (0.39, 0.39, 0.01), with 6 O at 2.15 to 2.36 Å and 4 In at 2.79 Å. Form C, which is 0.45 eV higher, is a pair of In atoms 2.95 Å apart that share one In1 site. Energies are counted from the interstitial's lowest form. The interstitial's lowest hops are one from form B to form C, of 1.48 Å, with its saddle at 0.46 eV; one from form A to form C, in which 3 atoms move together, by 3.66, 2.71 and 1.47 Å, at 1.30 eV (1.68 in the smaller cell); one from form A to form B, in which 2 atoms move together, by 3.66 and 2.46 Å, at 1.37 eV (1.67 in the smaller cell); one from form A to form B, in which 2 atoms move together, by 3.51 and 2.52 Å, at 1.46 eV; one from form A to form C, in which 3 atoms move together, by 3.51, 2.75 and 1.47 Å, at 1.47 eV. Of 63 candidate hops, 24 were followed to a saddle, and 1 of those proved to be several hops in a row. As the potential relaxes them, without DFT, the hops that it followed to a saddle cross the crystal along ⟨110⟩ at 1.46 eV, which is at best an upper limit. That figure doesn't count as a value. Halfway along, and roughly relaxed by the potential in the smaller cell, 2 hops whose saddles weren't reached lie at 0.68 eV and 0.87 eV. The search broke down there, so that is no result. Their bands had their highest images at 37.51 eV and 2.26 eV when given up, which is no result either. The search was then repeated with PET-OMat as the potential. As the potential relaxes them, without DFT, the hops that it followed to a saddle cross the crystal along ⟨110⟩ at 1.32 eV, which fails a check and may be far off. That figure doesn't count as a value. Halfway along, and roughly relaxed by the potential in the smaller cell, 3 hops whose saddles weren't reached lie at 0.44 eV, 0.52 eV (though its saddle is probably over 0.64) and 0.79 eV. The search broke down there, so that is no result. Their bands had their highest images at 7.23 eV, 56.46 eV and 24.53 eV when given up, which is no result either. Every barrier, place, length and energy here, but the perfect crystal's, comes from structures that the learned potential relaxed and DFT didn't. Fixed settings of the search for hops, unless a run says otherwise: BFGS relaxes the defect's forms to 0.015 eV/Å or for 150 steps, whichever comes first. Each hop is first relaxed halfway along, in up to 5 of the roomiest ways past the atoms in between. Only hops that may bear on a barrier, and a few more, get a band, by one of those ways. Another way gets one only if its middle lies below that band's top, so a lower way can be missed. A band starts with 5 to 9 images between its ends, and has springs of 1 eV/Å² and the improved tangent. FIRE moves it to 0.3 eV/Å or for 25 steps, and then, with its top image climbing and looser limits for the others, to 0.04 eV/Å or for 80 steps. A band that passes a resting place is split there. A top image that hasn't settled is then moved on its own, by BFGS. A hop is given up if its ends relax to other places, if over 0.12 eV/Å is left on its top image, or if an atom jumps over 2.2 Å between images. In a larger cell BFGS relaxes each form and saddle to 0.01 eV/Å or for 110 steps, with a saddle kept from moving along its band. Any band still running 120 minutes into the search is stopped, and so is any relaxation at 180 minutes. Within one search, any second potential only recalculates the energies, with no atom moved, and its figures aren't given here."]}, "run_times": {"this_calculation": ["The learned potential PET-MAD, relaxations and nudged elastic bands for an interstitial's hops, then single points of the smaller cell in PET-OMat (81 atoms, at least 24 paths, minima and saddles relaxed again with 321 atoms): 2.1 h on 16 vCPUs (AMD EPYC).", "The learned potential PET-OMat, relaxations and nudged elastic bands for an interstitial's hops, then single points of the smaller cell in PET-MAD (81 atoms, at least 32 paths, minima and saddles relaxed again with 321 atoms): 2.1 h on 16 vCPUs (AMD EPYC).", "Together these used 67 vCPU-hours."]}}